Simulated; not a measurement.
{"material": "amorphous LiNbO₃", "nominal_atomic_percent": {"Li": 20.0, "Nb": 20.0, "O": 60.0}, "how_its_cells_were_made": "The learned potential PET-MAD-S 1.6 cooled 6 melts of about 100 atoms (starting temperature 3400 to 4100 K) at 95 to 110 K/ps, with its pressure corrected to DFT's, to 45% of their starting temperature, and then to 300 K in a few ps. VASP, in r²SCAN+rVV10 without spin, then relaxed each glass's atoms and volume at 0 K. Springs kept the hot anions from pairing. So fast a quench leaves more disorder than a real glass has, and the composition may really crystallise or unmix.", "cell": "Number 4 of 6. One cell's values scatter about the glass's.", "atoms_in_the_cell": {"Li": 20, "Nb": 20, "O": 60}, "structure": {"method": "A learned potential's quench, last relaxed in r²SCAN+rVV10 by our DFT code.", "cubic_cell_side_angstrom": 10.767, "positions_angstrom": {"Li": [[5.61, 4.69, 8.09], [3.76, 4.18, 9.97], [4.99, 10.07, 3.14], [10.65, 6.47, 3.57], [6.74, 3.13, 9.85], [10.57, 1.57, 8.68], [3.27, 8.99, 5.53], [0.48, 9.02, 4.97], [3.06, 9.86, 10.33], [8.17, 8.44, 0.19], [0.93, 2.72, 0.52], [9.14, 2.14, 0.13], [6.05, 7.82, 2.36], [6.19, 3.48, 5.51], [8.44, 5.43, 5.5], [8.04, 8.04, 7.69], [5.52, 8.98, 8.67], [1.44, 0.95, 6.48], [4.15, 2.32, 4.36], [1.51, 3.23, 6.84]], "Nb": [[3.74, 1.49, 0.74], [3.39, 7.15, 9.01], [2.61, 8.11, 2.52], [6.25, 0.18, 5.87], [7.89, 8.21, 4.73], [0.28, 6.77, 10.69], [2.38, 5.45, 4.62], [0.35, 9.32, 8.09], [8.9, 10.61, 2.98], [10.43, 3.31, 2.97], [6.91, 2.87, 2.19], [0.48, 6.41, 6.94], [5.4, 6.79, 5.92], [9.18, 4.71, 8.72], [4.4, 1.6, 8.08], [1.97, 0.66, 3.22], [8.99, 1.98, 5.79], [8.51, 5.51, 1.45], [7.73, 0.03, 8.71], [0.27, 10.18, 0.54]], "O": [[1.32, 8.44, 1.18], [5.52, 2.15, 1.06], [10.32, 6.38, 1.66], [5.93, 3.1, 3.66], [9.17, 9.83, 1.18], [0.78, 7.07, 5.22], [4.3, 8.54, 2.09], [3.29, 4.01, 4.28], [7.4, 9.05, 9.27], [3.83, 1.0, 2.76], [8.46, 4.21, 2.97], [2.28, 0.12, 1.08], [7.42, 9.44, 6.34], [4.19, 8.47, 9.9], [9.76, 5.22, 6.89], [0.26, 5.77, 8.97], [8.18, 1.49, 2.04], [9.97, 7.92, 7.38], [10.74, 1.1, 10.74], [2.17, 1.3, 4.86], [10.32, 8.39, 10.13], [8.91, 6.83, 4.19], [9.45, 9.55, 4.49], [2.16, 6.33, 2.83], [7.25, 4.15, 0.73], [9.83, 1.72, 3.99], [4.1, 0.62, 9.87], [5.74, 10.76, 7.91], [4.58, 7.78, 7.33], [4.92, 10.06, 5.03], [1.85, 5.07, 6.52], [10.62, 2.11, 6.69], [7.56, 0.82, 4.62], [5.18, 1.84, 6.26], [9.71, 3.09, 9.24], [2.65, 1.86, 7.68], [10.19, 3.72, 1.18], [7.4, 4.56, 8.56], [9.08, 5.87, 10.35], [9.67, 10.57, 8.43], [4.36, 5.65, 9.08], [0.48, 4.61, 3.99], [5.02, 3.06, 8.93], [2.15, 6.53, 10.46], [1.75, 7.66, 7.93], [7.59, 1.23, 10.0], [7.32, 6.94, 6.3], [5.33, 5.03, 6.22], [6.11, 7.54, 4.22], [7.83, 1.24, 7.13], [3.61, 6.92, 4.92], [1.22, 2.32, 2.49], [2.82, 2.95, 0.27], [0.19, 10.63, 2.55], [1.13, 9.92, 6.57], [2.16, 9.41, 3.83], [8.19, 3.55, 5.64], [7.39, 9.41, 3.1], [1.38, 9.97, 9.54], [7.45, 6.93, 1.51]]}}, "density": {"method": "The volume that VASP's r²SCAN+rVV10 gave after the learned potential's quench.", "known_error": "It was 4% from the measured density (root mean square) in 45 oxide glasses and dense films.", "g_per_cm3": 3.93}, "thermal_conductivity": {"method": "Calculated by the harmonic theory of Allen and Feldman, in r²SCAN+rVV10 without spin, by our plane-wave PAW DFT code. That relaxed the cell's atoms again at its volume, to 0.003 eV/Å, and found its force constants by perturbation theory, at 500 eV and Γ. They were interpolated to 4×4×4 wavevectors, with the long-ranged forces of the Born charges. A mode's diffusivity sums its couplings to the others by the heat flux, and we gave that sum's delta function a Gaussian's standard deviation of 1.2 meV, which is four spacings of the lower half of the modes. The modes have Bose–Einstein statistics, and the structure is frozen at every temperature. Anharmonicity, the long free paths of sound waves, any electrons' heat and a film's interfaces are left out.", "known_error": "It usually reads low, and it failed its check on films. For about 55 bulk oxide glasses at room temperature, it gave a median 0.8 of the measured value, and 0.65 to 1.1 for eight in ten. About a quarter of those were measured as diffusivities, which we multiplied by our own heat capacities. For 19 oxide and nitride films the median was 0.8 too, but that range was 0.5 to 1.6, and it predicted the changes between one laboratory's films no better than assuming none. In–Zn and In–Ga–Zn oxides read 0.45 to 0.75, and no oxide of Hf or Zr could be checked. Other temperatures are nearly unchecked, and the cold values can be much lower still, as Si₃N₄'s was at 100 K.", "cautions": ["Some of these results are doubtful; see the notes after them."], "at_300_k_w_per_m_k": 0.844, "along_x_y_and_z_at_300_k_w_per_m_k": [0.896, 0.858, 0.778], "by_temperature_w_per_m_k": {"100 K": 0.409, "150 K": 0.578, "200 K": 0.697, "250 K": 0.783, "300 K": 0.844, "400 K": 0.922, "500 K": 0.967, "600 K": 0.994}, "notes_on_the_results": {"cautions": ["In this cell, some interpolated modes away from Γ are imaginary, and are left out.", "In this cell, halving or doubling the Gaussian changes the value at 100 K by 15%."]}}, "dielectric_response": {"method": "Perturbation theory in r²SCAN+rVV10 by our DFT code, on a shifted 2×2×2 mesh, with the ions' part from the harmonic modes at Γ. One soft mode can dominate that part in a cell.", "known_error": "These weren't themselves checked against measurements. In 356 oxide cells both constants were a median 2% above those of a method in VASP, whose static constant erred by about 25% against measured oxides. That one was 1.6 to 1.8 times too high for five of nine films with much La or Zr, and only 0.4 to 0.6 of the four highest measured constants, those of Nb₂O₅, SrTa₂O₆, LaLuO₃ and a bismuth borate.", "electronic_dielectric_constant": 3.78, "static_dielectric_constant": 16.5, "mean_born_charges_e": {"Li": 1.19, "Nb": 5.15, "O": -2.11}}, "run_times": ["r²SCAN+rVV10 relaxation, perturbation theory with a field and Allen–Feldman sums in our DFT code (100 atoms): 488 s on 16 vCPUs (AMD EPYC)."]}